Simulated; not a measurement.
{"formula": "YRuRh2B", "space_group": "P4/mmm", "property": "relaxed structure and formation energy", "method": {"name": "r²SCAN", "program": "dft", "known_error": "On alloys and other crystals with few anions or none in our tests, it missed measured formation enthalpies by 0.05 eV per atom and volumes by 1.5% on average. Its competing phases and elements may have used any of our builds. Put on one zero, their energies agreed within 0.13 meV per atom in nine of ten, but about one magnetic run in fifty ended in another state."}, "notes": ["A learned potential took the relaxation's first steps, and DFT finished it. No distortion of lower symmetry was looked for, except any that an order of spins or orbitals brings, so the crystal may be unstable against one.", "The hull is built from a list of measured and predicted phases of these elements, in the same method. Most of those were relaxed by a learned potential and then loosely by DFT, which in a few left the potential's cell as it was.", "In our tests the cohesive energies of 22 transition metals missed by 0.4 eV per atom on average, and a compound carries its elements' errors in proportion.", "The states at the Fermi level are averaged over about 0.1 eV.", "The formation energy is relative to hcp Y (ferromagnetic in r²SCAN, unlike the real metal; the moments lower that metal by about 40 meV per Y atom), hcp Ru, fcc Rh and α-rhombohedral B.", "Our list of phases has no other structure of this formula, so none was compared."], "values": {"formation_energy_eV_per_atom": -0.644, "energy_above_hull_meV_per_atom": 46, "cohesive_energy_eV_per_atom": 6.14, "band_gap_eV": 0.0, "states_at_fermi_level_per_eV_per_atom": 0.53, "unenhanced_sommerfeld_coefficient_mJ_per_K2_per_mol_of_atoms": 1.25, "density_g_per_cm3": 9.28, "volume_Å3_per_atom": 14.55, "magnetic_order": "none", "dimensions_of_bonding": 3, "is_polar": false, "nearest_neighbours_Å": {"Rh–B": 2.08, "Ru–B": 2.1, "Y–Ru": 2.94}, "neighbours": {"Y": "4 Ru at 2.94 Å and 8 Rh at 2.96 Å [cuboctahedron]", "Ru": "2 B at 2.10 Å (180° apart), 4 Y at 2.94 Å and 8 Rh at 2.96 Å", "Rh": "2 B at 2.08 Å (180° apart), 4 Rh at 2.94 Å, 4 Y at 2.96 Å and 4 Ru at 2.96 Å", "B": "4 Rh at 2.08 Å and 2 Ru at 2.10 Å [BRh₄Ru₂ octahedron]"}, "lowest_mixture_of_other_formulas": [{"formula": "YRh3B", "space_group": "Pm-3m", "share_of_atoms": 0.6, "formation_energy_eV_per_atom": -0.828, "structure_is_from": "the Materials Project"}, {"formula": "YRu2B2", "space_group": "Fddd", "share_of_atoms": 0.2, "formation_energy_eV_per_atom": -0.617, "structure_is_by_analogy": true}, {"formula": "Ru", "share_of_atoms": 0.12}, {"formula": "YRh", "space_group": "Pm-3m", "share_of_atoms": 0.08, "formation_energy_eV_per_atom": -0.874, "structure_is_from": "the Materials Project"}], "energy_above_that_mixture_meV_per_atom": 46}, "structure": {"cell": {"a": 4.159, "c": 4.205}, "sites": [["Y", "1a", 0, 0, 0], ["Ru", "1c", 0.5, 0.5, 0], ["Rh", "2e", 0, 0.5, 0.5], ["B", "1d", 0.5, 0.5, 0.5]], "relaxed_in": "r²SCAN", "before_relaxation": {"source": "a calculated one from the Alexandria database", "space_group": "P4/mmm", "cell": {"a": 4.196, "c": 4.232}, "sites": [["Y", "1a", 0, 0, 0], ["Ru", "1c", 0.5, 0.5, 0], ["Rh", "2e", 0, 0.5, 0.5], ["B", "1d", 0.5, 0.5, 0.5]]}}, "notes_on_the_results": {"notes": ["No lower state came from starting with parallel or opposed spins."]}, "run_times": {"relaxation_and_ground_state": ["The learned potential PET-MAD, first guess at the structure, which DFT may not use (5 atoms): 9 s on 4 vCPUs (Intel Xeon).", "r²SCAN single point, 10 runs: from 7 s (5 atoms, 432 k-points, light settings) to 19 s (10 atoms, 216 k-points, spin-polarised, light settings) on 4 vCPUs (Intel Xeon), summing to 2.0 min.", "r²SCAN relaxation (5 atoms, 490 k-points, 5 steps): 13 s on 4 vCPUs (Intel Xeon).", "r²SCAN single point with band energies (5 atoms, 588 k-points, bands at 270 k-points): 11 s on 4 vCPUs (Intel Xeon).", "Together these used 10 vCPU-minutes."]}}